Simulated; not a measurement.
{"formula": "CuAsF6", "space_group": "Fm-3m", "property": "plasma frequency and Fermi velocity", "method": {"name": "r²SCAN", "program": "The DFT code and BoltzTraP2 26.3.1", "known_error": "In our tests on 28 metals, its plasma frequencies missed the measured ones by 13% in the median and were mostly too high, most of all in the magnets Fe and FeSn, at 1.7 and 2.6 times the measured."}, "notes": ["BoltzTraP2 interpolated the bands from 413 irreducible k-points. The sums over the Fermi surface are at 300 K, without spin–orbit coupling. The plasma frequency is Drude's, unscreened. All electrons are taken to have one mean free path λ, which isn't calculated. Correlations that make electrons heavier are left out.", "The remaining notes are on the crystal's structure and ground state.", "r²SCAN puts Cu's and Ag's filled d levels too high, so such a compound's gap is typically 1 to 2 eV too narrow, and can close."], "caution": "Some of these results are doubtful; see the notes after them.", "values": {"plasma_frequency_eV": 0.66, "rms_fermi_velocity_1e5_m_per_s": 1.51, "resistivity_times_mean_free_path_1e-16_ohm_m2": 245}, "structure": {"cell": {"a": 7.781}, "sites": [["Cu", "4a", 0, 0, 0], ["As", "4b", 0.5, 0.5, 0.5], ["F", "24e", 0.2717, 0, 0]], "relaxed_in": "r²SCAN", "starting_structure": "a calculated one from the Alexandria database"}, "ground_state": {"method": "r²SCAN", "program": "dft", "energy_above_hull_meV_per_atom": 104, "magnetic_order": "none"}, "notes_on_the_results": {"notes": ["On their own k-mesh, these sums have 0.11 states per eV and atom at the Fermi level.", "In this method it has few carriers, whose number rests on a slight overlap of the bands, so these figures are only rough."]}, "run_times": {"this_property": ["r²SCAN single point with band energies, 3 runs (8 atoms, 7×7×7 k-mesh): from 8 s (bands at 35 k-points) to 12 s (bands at 165 k-points) on 4 vCPUs (AMD EPYC), summing to 29 s.", "r²SCAN single point with band energies, 4 runs (8 atoms, 7×7×7 k-mesh): from 6 s (bands at 413 k-points) to 13 s (bands at 320 k-points) on 16 vCPUs (AMD EPYC), summing to 36 s.", "BoltzTraP2, band interpolation and Boltzmann transport, 4 runs (8 atoms, 3 bands): from 3 s (35 irreducible k-points) to 4 s (413 irreducible k-points) on 4 vCPUs (Intel Xeon), summing to 13 s.", "Together these used 12 vCPU-minutes."]}}